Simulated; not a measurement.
{"formula": "Zn3B7O13Cl", "space_group": "F-43c", "property": "refractive index and optical absorption", "method": {"name": "r²SCAN by independent particles, moved to HSE06's gap, without excitons, local fields, phonons or spin–orbit coupling", "program": "dft", "known_error": "In our tests on 54 crystals with direct gaps over 1.2 eV, it missed the refractive index measured below the gap by 3% on average, while Abbe numbers were about a quarter too high, and absorption near the edge was often only half the measured."}, "notes": ["The onsets share the error of HSE06's gap. In our tests on 19 crystals other than halides to which it gave over 6 eV, HSE06 missed the measured gap, mostly an edge of absorption, by 0.65 eV on average, and was usually too narrow.", "The remaining notes are on the crystal's structure and ground state.", "The gap in r²SCAN is typically 20 to 30% too narrow, by our tests."], "caution": "The crystal's structure or ground state is in some doubt; see the notes after the results.", "values": {"refractive_index_at_long_wavelengths": 1.74, "electronic_permittivity": 3.01, "refractive_index_at_589_nm": 1.75, "abbe_number": 71, "onset_of_direct_absorption_at_1_per_μm_eV": 7.03, "onset_above_band_gap_eV": 0.21, "onset_of_direct_absorption_at_10_per_μm_eV": 7.45, "direct_absorption_at_589_nm_per_μm": 0, "efficiency_of_an_ideal_solar_cell_0.5_μm_thick_by_direct_absorption_percent": 0.0}, "structure": {"cell": {"a": 12.034}, "sites": [["Zn", "24c", 0, 0.25, 0.25], ["B", "24d", 0.25, 0, 0], ["B", "32e", 0.0806, 0.0806, 0.0806], ["O", "8a", 0, 0, 0], ["O", "96h", 0.0193, 0.0979, 0.1805], ["Cl", "8b", 0.25, 0.25, 0.25]], "relaxed_in": "r²SCAN", "starting_structure": "a calculated one from the Materials Cloud three-dimensional crystals database, as copied in the data set Massive Atomic Diversity"}, "ground_state": {"method": "r²SCAN", "program": "dft", "energy_above_hull_meV_per_atom": 16, "magnetic_order": "none"}, "notes_on_the_results": {"notes": ["Every transition is moved up by 1.18 eV, which makes the least direct gap 6.85 eV, as in HSE06. The band gap in HSE06 is 6.82 eV, and without phonons nothing is absorbed between the two.", "The transition across r²SCAN's least direct gap, at Γ, is weak: its Kane energy 2|p|²/m is 0.20 eV, as a mean over polarisations. That is summed over the 3 transitions within about 0.03 eV of the lowest. The first transition at that point whose mean Kane energy is 1 eV or more lies 0.20 eV higher.", "Up to 14 eV, the mean ε₂, smoothed by 0.1 eV, has peaks of 2.3 at 8.4 eV and 3.8 at 12.5 eV.", "The remaining notes are on the crystal's structure and ground state.", "The crystal lies 16 meV per atom above another structure of this formula, one from the Materials Project in space group R3c."]}, "run_times": {"this_property": ["HSE06 single point with band energies (48 atoms, 16 k-points, bands at 2 k-points): 45 s on 16 vCPUs (AMD EPYC).", "r²SCAN single point with independent-particle optics (48 atoms, 4×4×4 k-mesh, 259 bands, k·p interpolation between the k-points): 86 s on 4 vCPUs (AMD EPYC).", "r²SCAN single point with independent-particle optics (48 atoms, 4×4×4 k-mesh, 1 k-point for the optics, 81 empty bands): 95 s on 4 vCPUs (AMD EPYC).", "Together these used 24 vCPU-minutes."]}}